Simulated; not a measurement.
{"material": "amorphous Hf₂Si₂O₅N₂", "defect": "F in place of N", "method": "These results are calculated by density functional theory, in the hybrid HSE06 unless a key names another functional. The film is modelled by 6 periodic cells, with no surface, which were chosen from 12 for a low energy, a wide gap and few dangling bonds. First the learned potential PET-MAD-S 1.6 quenched them from the melt at about 70 K/ps, with springs to keep hot anions from pairing. r²SCAN then aged each by keeping whichever of over 100 local disturbances lowered it, and r²SCAN+rVV10 relaxed it to zero stress. Plain r²SCAN then relaxed its atoms once more. Each site is a random N atom of a cell. The film only relaxes about the defect, and isn't melted or annealed with it, so an impurity that was there during growth may be bonded otherwise. Our plane-wave PAW DFT code relaxed each charge at fixed volume and spin, first in r²SCAN (500 eV) from distorted starts and from the neighbouring charges' structures, and then in HSE06 (450 eV) from the best of those, at Γ. Spin–orbit coupling and zero-point motion are left out. Charged cells have Kumagai and Oba's correction, and vertical levels that of Gake et al., both in our own code, with the film's dielectric constants from perturbation theory in r²SCAN, at Γ in one to three of its cells.", "known_error": "In our tests, mostly on vacancies, H and main-group guests in oxides and nitrides, a site's thermodynamic level in HSE06 moved by 0.05 eV in VASP at the same structures (root mean square), by 0.2 in a cell four times as large, and by 0.2 with 60% more starts, which moved a mean of six sites by 0.1. Most hardly moved, and a few by 1 eV or more. Those starts moved HSE06's vertical levels by 0.4 eV, and formation energies in both HSE06 and r²SCAN by 0.2, apart from two sites in Si₃N₄. Where we compared them, HSE06's gaps of such cells lay from about 1.5 eV under measured ones (SiO₂ and AlN) to about 1 over (Nb₂O₅), so whether a level near an edge is in a real film's gap isn't settled.", "check_against_measurements": "We found no measured level of an identified defect in an amorphous nitride. In HSE06, eleven vertical levels in amorphous oxides were 0.9 eV from measured absorption, photoemission and detrapping energies (root mean square), which misses our bar of 0.6, though an absorption also has the attraction that these leave out. The error in a change was 1.2 eV, against 2.1 for predicting none. HSE06's thermodynamic levels in two silicate glasses failed against redox potentials in melts: under 80% of pairs were in order, and changes were worse than predicting none. A melt compensates each charge and these cells don't, and the errors follow the defect's charge, by about 1 eV for each unit.", "definitions": "A level is the Fermi level at which two relaxed charges are equal in energy, whatever barrier lies between them. A vertical level keeps the atoms of its first charge, and has no attraction between electron and hole. Each method's edges are its own highest filled and lowest empty levels of the same cell with nothing added. They can be tail states, and they and the film's own traps can lie on the miscoordinated atoms that a fast quench leaves. U is the level at which a charge gains an electron less that at which it loses one. It is given only at sites where every carrier is on or beside the defect, so its mean needn't be the difference of the mean levels. A carrier counts as spread if under about half of it lies in a sphere of 15 atoms' volume. So small a cell can't hold a shallow, hydrogen-like state. A state with no unpaired electron is spin-restricted. Each method has its own state of each charge, which is the lowest that it found, except that one with a spread carrier has to be 0.7 eV lower to count, and one with a carrier trapped elsewhere 0.5 eV. Charges that weren't tried can be lower, as the film itself can trap further carriers. A bond is any contact within 0.45 Å of the covalent radii's sum that no third atom bridges at over 80°. Formation energies have the Fermi level at the method's own valence edge, and exchange atoms with F₂ molecules and N₂ molecules. They leave out what the glass itself gained, where undoing the defect shows a gain. An atom's spin or share is that in its Voronoi cell.", "charges_tried": ["+2", "+1", "0", "−1"], "site": "3 of 6", "place_angstrom": [4.33, 10.01, 3.67], "bonds_of_the_N_that_was_there_in_r2scan": "Si at 1.77, Hf at 2.07, Hf at 2.11, Hf at 2.15 Å", "the_host_cells_atoms_by_number_of_bonds_in_r2scan": {"Hf": {"5": 3, "6": 10, "7": 6, "8": 1}, "N": {"3": 8, "4": 12}, "O": {"2": 19, "3": 29, "4": 2}, "Si": {"4": 20}}, "structure_before_relaxing_made_from_the_r2scan_host": {"lattice_angstrom": [[11.173, -0.176, -0.069], [-0.179, 10.905, -0.076], [-0.07, -0.076, 11.481]], "positions_angstrom": {"Hf1": [9.82, 8.28, 0.69], "Hf2": [6.39, 10.63, 3.7], "Hf3": [3.21, 0.43, 2.74], "Hf4": [1.34, 8.07, 3.59], "Hf5": [1.79, 8.19, 10.33], "Hf6": [5.56, 7.29, 6.98], "Hf7": [5.02, 3.92, 2.46], "Hf8": [0.6, 6.17, 7.95], "Hf9": [10.5, 5.46, 2.31], "Hf10": [8.42, 5.91, 7.16], "Hf11": [3.77, 10.14, 5.66], "Hf12": [1.84, 3.45, 2.27], "Hf13": [9.34, 8.34, 8.86], "Hf14": [0.58, 10.73, 4.97], "Hf15": [7.4, 6.37, 3.82], "Hf16": [4.96, 10.08, 8.61], "Hf17": [9.96, 3.58, 8.81], "Hf18": [3.8, 6.68, 1.12], "Hf19": [6.39, 7.44, 10.22], "Hf20": [0.14, 4.32, 5.33], "N21": [3.0, 10.17, 9.88], "N22": [1.26, 10.11, 2.89], "N23": [10.41, 0.23, 6.31], "N24": [6.77, 5.69, 5.77], "N25": [5.77, 7.52, 0.62], "N26": [3.21, 7.57, 2.92], "N27": [-0.15, 3.75, 3.24], "N28": [8.05, 8.77, 10.76], "N29": [10.16, 4.67, 6.95], "N30": [0.41, 4.94, 9.56], "N31": [5.6, 9.84, 10.6], "N32": [5.9, 3.23, 7.0], "N33": [0.13, 6.4, 4.53], "N34": [2.65, 0.86, 4.87], "N35": [6.21, 8.26, 3.45], "N36": [6.58, 3.26, 1.05], "N37": [10.32, 7.41, 7.2], "N38": [2.17, 6.42, 11.23], "N39": [5.38, 3.5, 9.83], "O40": [4.33, 7.89, 5.35], "O41": [5.39, 3.59, 4.41], "O42": [4.85, 5.0, 0.46], "O43": [5.8, 5.7, 2.91], "O44": [6.05, 0.85, 8.27], "O45": [3.55, 0.02, 7.58], "O46": [10.53, 1.79, 8.65], "O47": [4.35, 5.33, 6.32], "O48": [3.27, 4.53, 8.61], "O49": [7.12, 5.39, 10.91], "O50": [9.33, 2.32, 4.76], "O51": [8.28, 7.71, 2.04], "O52": [7.72, 0.86, 0.13], "O53": [3.26, 2.95, 6.56], "O54": [5.73, 0.74, 5.55], "O55": [3.17, 4.92, 2.18], "O56": [9.19, 3.77, 10.67], "O57": [1.89, 7.54, 8.53], "O58": [3.61, 2.39, 2.49], "O59": [2.57, 3.73, 10.94], "O60": [8.31, -0.14, 4.65], "O61": [9.6, 10.22, 8.66], "O62": [3.36, 8.66, 0.29], "O63": [2.17, 3.65, 4.31], "O64": [8.97, 2.17, 2.0], "O65": [6.62, 1.28, 2.65], "O66": [8.96, 6.23, 9.4], "O67": [0.69, 4.64, 0.92], "O68": [8.75, 5.17, 3.04], "O69": [10.76, 0.79, 3.36], "O70": [9.62, 6.13, 0.47], "O71": [10.89, 8.16, 10.39], "O72": [1.35, 1.44, 1.63], "O73": [0.79, 2.49, 5.97], "O74": [1.96, 9.22, 5.37], "O75": [1.73, 5.15, 6.59], "O76": [4.94, 7.91, 8.85], "O77": [6.12, 5.7, 8.39], "O78": [7.99, 1.48, 6.75], "O79": [5.44, 9.36, 6.83], "O80": [8.77, 7.02, 5.28], "O81": [7.54, 7.78, 7.85], "O82": [10.33, 10.18, 1.06], "O83": [6.92, 9.84, 1.54], "O84": [10.72, 8.76, 4.64], "O85": [3.07, 1.92, 9.27], "O86": [7.95, 4.03, 8.35], "O87": [1.12, 0.15, 8.35], "O88": [0.06, 7.61, 2.02], "O89": [4.17, 0.23, 1.01], "Si90": [2.61, 0.43, 8.86], "Si91": [5.66, 4.38, 5.75], "Si92": [6.31, 4.06, 8.46], "Si93": [2.3, 2.42, 5.38], "Si94": [6.02, 4.16, 11.29], "Si95": [10.72, 0.36, 7.96], "Si96": [0.38, 0.22, 2.14], "Si97": [9.03, 0.92, 5.64], "Si98": [1.39, 4.95, 10.96], "Si99": [10.34, 7.39, 5.42], "Si100": [8.78, 5.3, 10.76], "Si101": [3.14, 4.48, 7.02], "Si102": [9.96, 2.28, 3.25], "Si103": [7.15, 10.2, -0.09], "Si104": [4.07, 10.05, -0.21], "Si105": [6.72, 8.21, 1.81], "Si106": [4.5, 8.25, 3.76], "Si107": [7.47, 1.9, 1.4], "Si108": [3.61, 3.38, 9.73], "Si109": [6.37, 1.56, 6.84], "F110": [4.33, 10.01, 3.67]}}, "gap_in_hse06_ev": 4.3, "gap_in_r2scan_ev": 3.34, "levels": [{"charges": "+2/+1", "above_valence_edge_in_hse06_ev": 3.32, "below_conduction_edge_in_hse06_ev": 0.99, "above_valence_edge_in_r2scan_ev": 2.63, "notes_on_hse06": ["Here the spin changes on the atoms beside the F, and hardly on the F itself."]}, {"charges": "+1/0", "above_valence_edge_in_hse06_ev": 3.96, "below_conduction_edge_in_hse06_ev": 0.34, "above_valence_edge_in_r2scan_ev": 3.34, "notes_on_hse06": ["Here the spin changes on the atoms beside the F, and hardly on the F itself."]}, {"charges": "0/−1", "above_valence_edge_in_hse06_ev": 3.79, "below_conduction_edge_in_hse06_ev": 0.51, "above_valence_edge_in_r2scan_ev": 3.06, "notes_on_hse06": ["Here a carrier lies mainly on the film's atoms beyond the defect's first neighbours at charge −1, in a trap that the film has anyway or that the defect made."]}, {"charges": "+1/−1", "above_valence_edge_in_hse06_ev": 3.88, "below_conduction_edge_in_hse06_ev": 0.43, "above_valence_edge_in_r2scan_ev": 3.2, "notes_on_hse06": ["Here a carrier lies mainly on the film's atoms beyond the defect's first neighbours at charge −1, in a trap that the film has anyway or that the defect made."]}], "vertical_levels": [{"from_charge": "+1", "to_charge": "+2", "above_valence_edge_in_hse06_ev": 2.05, "below_conduction_edge_in_hse06_ev": 2.25}], "u_by_charge_in_hse06_ev": {"+1": 0.65}, "states_in_hse06": [{"charge": "+2", "unpaired_electrons": 0, "lowest_of_the_charges_tried_at_fermi_levels": "below 3.32 eV", "formation_energy_in_hse06_ev": -7.57, "formation_energy_in_r2scan_ev": -6.34, "correction_included_in_hse06_ev": 0.52, "bonds_of_the_added_F": "Hf at 2.16, Hf at 2.17, Hf at 2.19 Å", "unpaired_electrons_tried_in_either_method": [0], "starts": {"HSE06": 1, "r²SCAN": 7}, "largest_force_ev_per_angstrom": 0.041, "relaxed_positions_of_atoms_that_moved_over_0.15_angstrom": {"Hf3": [3.09, 0.56, 2.61], "N34": [2.78, 0.83, 4.76], "O40": [4.39, 7.7, 5.36], "O41": [5.54, 3.6, 4.36], "O43": [5.4, 5.98, 3.31], "O58": [3.61, 2.48, 2.34], "O60": [8.41, -0.05, 4.56], "O73": [0.84, 2.32, 5.77], "Si106": [4.67, 7.43, 3.78], "F110": [4.36, 10.23, 3.56]}}, {"charge": "+1", "unpaired_electrons": 1, "carriers": "on or beside the defect", "lowest_of_the_charges_tried_at_fermi_levels": "above 3.32 eV and below 3.88 eV", "formation_energy_in_hse06_ev": -4.26, "formation_energy_in_r2scan_ev": -3.71, "correction_included_in_hse06_ev": 0.11, "bonds_of_the_added_F": "Hf at 2.07, Hf at 2.22, Hf at 2.24 Å", "atoms_with_most_spin": [{"atom": "Hf11", "spin": 0.36, "from_the_added_atom_angstrom": 2.2, "bonds": "O at 2.06, O at 2.07, O at 2.16, F at 2.22, O at 2.24, N at 2.34, O at 2.44 Å"}, {"atom": "Hf2", "spin": 0.29, "from_the_added_atom_angstrom": 2.2, "bonds": "O at 1.93, O at 1.97, O at 2.18, F at 2.24, N at 2.29, O at 2.40 Å"}], "unpaired_electrons_tried_in_either_method": [1], "starts": {"HSE06": 1, "r²SCAN": 9}, "largest_force_ev_per_angstrom": 0.012, "relaxed_positions_of_atoms_that_moved_over_0.15_angstrom": {"Hf3": [3.07, 0.58, 2.53], "Hf7": [4.9, 4.0, 2.51], "Hf11": [3.96, 10.09, 5.52], "N34": [2.8, 0.87, 4.68], "N36": [6.48, 3.3, 1.18], "O40": [4.38, 7.7, 5.36], "O43": [5.38, 5.96, 3.33], "O45": [3.65, -0.04, 7.46], "O55": [3.07, 5.02, 2.16], "O58": [3.57, 2.51, 2.32], "O64": [8.83, 2.17, 2.11], "O65": [6.44, 1.22, 2.7], "O73": [0.86, 2.32, 5.77], "O74": [2.08, 9.26, 5.24], "O84": [10.83, 8.77, 4.74], "O87": [1.21, 0.14, 8.17], "Si90": [2.69, 0.4, 8.72], "Si93": [2.4, 2.4, 5.23], "Si106": [4.66, 7.41, 3.79], "Si107": [7.32, 1.88, 1.51], "F110": [4.27, 10.22, 3.33]}}, {"charge": "0", "unpaired_electrons": 0, "carriers": "on or beside the defect", "formation_energy_in_hse06_ev": -0.3, "formation_energy_in_r2scan_ev": -0.37, "bonds_of_the_added_F": "Hf at 2.04, Hf at 2.25 Å", "other_minima": [{"uncorrected_energy_over_this_in_hse06_ev": -0.25, "unpaired_electrons": 2, "carriers": "some trapped elsewhere in the film"}, {"uncorrected_energy_over_this_in_hse06_ev": 0.23, "unpaired_electrons": 0}], "unpaired_electrons_tried_in_either_method": [0, 2], "starts": {"HSE06": 3, "r²SCAN": 15}, "largest_force_ev_per_angstrom": 0.017, "relaxed_positions_of_atoms_that_moved_over_0.15_angstrom": {"Hf2": [6.23, 10.6, 3.73], "Hf7": [4.9, 3.98, 2.53], "Hf19": [6.49, 7.33, 10.25], "N21": [2.96, 10.11, 9.7], "N31": [5.45, 10.09, 10.71], "N36": [6.5, 3.3, 1.18], "O40": [4.42, 7.71, 5.36], "O41": [5.55, 3.64, 4.4], "O43": [5.4, 5.99, 3.32], "O45": [3.69, 0.11, 7.5], "O66": [8.83, 6.3, 9.48], "O72": [1.19, 1.58, 1.62], "O73": [0.83, 2.38, 5.87], "O76": [5.08, 7.94, 8.96], "O83": [7.14, 9.84, 1.52], "O87": [1.2, 0.17, 8.06], "O89": [3.48, 0.49, 0.69], "Si90": [2.65, 0.43, 8.71], "Si104": [3.89, 10.2, -0.24], "Si106": [4.69, 7.47, 3.78], "F110": [4.74, 10.12, 2.11]}}, {"charge": "−1", "unpaired_electrons": 1, "carriers": "some trapped elsewhere in the film", "lowest_of_the_charges_tried_at_fermi_levels": "above 3.88 eV", "formation_energy_in_hse06_ev": 3.49, "formation_energy_in_r2scan_ev": 2.69, "correction_included_in_hse06_ev": 0.24, "bonds_of_the_added_F": "Hf at 2.08, Hf at 2.22, Hf at 2.23 Å", "atoms_with_most_spin": [{"atom": "Hf6", "spin": 0.57, "from_the_added_atom_angstrom": 5.0, "bonds": "O at 2.08, O at 2.11, O at 2.13, O at 2.17, O at 2.35, N at 2.47, O at 2.53 Å"}, {"atom": "Hf11", "spin": 0.35, "from_the_added_atom_angstrom": 2.2, "bonds": "O at 2.06, O at 2.08, O at 2.11, F at 2.22, O at 2.24, O at 2.40, N at 2.43 Å"}, {"atom": "Hf9", "spin": -0.34, "from_the_added_atom_angstrom": 6.8, "bonds": "O at 2.01, O at 2.09, O at 2.14, N at 2.16, O at 2.26, N at 2.61 Å"}, {"atom": "Hf2", "spin": 0.3, "from_the_added_atom_angstrom": 2.2, "bonds": "O at 1.93, O at 1.99, O at 2.18, F at 2.23, N at 2.27, O at 2.35 Å"}], "trapped_pairs": [{"what": "a pair of electrons", "mainly_on": [{"atom": "Hf9", "share": 0.3, "from_the_added_atom_angstrom": 6.8, "bonds": "O at 2.01, O at 2.09, O at 2.14, N at 2.16, O at 2.26, N at 2.61 Å"}, {"atom": "Hf12", "share": 0.17, "from_the_added_atom_angstrom": 5.2, "bonds": "O at 1.99, O at 2.08, O at 2.09, O at 2.12, N at 2.20, O at 2.29 Å"}]}], "other_minima": [{"uncorrected_energy_over_this_in_hse06_ev": 0.26, "unpaired_electrons": 1}, {"uncorrected_energy_over_this_in_hse06_ev": 0.45, "unpaired_electrons": 1}], "unpaired_electrons_tried_in_either_method": [1], "starts": {"HSE06": 4, "r²SCAN": 24}, "largest_force_ev_per_angstrom": 0.039, "relaxed_positions_of_atoms_that_moved_over_0.15_angstrom": {"Hf2": [6.4, 10.5, 3.79], "Hf3": [3.02, 0.61, 2.55], "Hf6": [5.45, 7.1, 7.0], "Hf11": [3.93, 10.01, 5.53], "Hf12": [1.72, 3.64, 2.26], "Hf15": [7.48, 6.42, 3.95], "N24": [6.87, 5.51, 5.75], "N33": [0.12, 6.45, 4.7], "N34": [2.72, 0.88, 4.7], "O40": [4.33, 7.65, 5.3], "O41": [5.5, 3.5, 4.33], "O43": [5.4, 5.92, 3.31], "O45": [3.61, -0.09, 7.45], "O47": [4.4, 5.15, 6.21], "O58": [3.53, 2.53, 2.35], "O64": [8.85, 2.15, 2.09], "O65": [6.46, 1.21, 2.7], "O67": [0.64, 4.62, 0.78], "O73": [0.78, 2.39, 5.79], "O74": [2.04, 9.22, 5.25], "O78": [7.99, 1.33, 6.77], "O79": [5.38, 9.17, 6.81], "O80": [8.71, 7.19, 5.32], "O81": [7.55, 7.79, 8.24], "O87": [1.19, 0.18, 8.22], "Si90": [2.69, 0.4, 8.72], "Si91": [5.75, 4.24, 5.72], "Si106": [4.66, 7.37, 3.74], "Si107": [7.34, 1.87, 1.51], "F110": [4.23, 10.23, 3.34]}}]}